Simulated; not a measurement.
{"formula": "Sr2Mg12Ag7", "space_group": "P-6", "property": "Bader charges", "method": {"name": "r²SCAN, with Bader's analysis of the density", "program": "our DFT code", "known_error": "In our tests on over 100 crystals, our DFT code's and VASP's mean charges of an element differed by 0.01 e in the median, and by about 0.3 e at most, in perchlorates, where our DFT code's match a calculation with all the electrons."}, "notes": ["Sites are numbered by element in the order of the structure's list, and are given only where an element's atoms differ by 0.05 e or more.", "A Bader charge is not an oxidation state: in a salt it's usually smaller, and in an alloy it also counts how the atoms share the space.", "Our own script averages the atoms' charges, and gives any maximum of the density on a bond between two like atoms of a non-metal or metalloid to those atoms.", "Electrons between the atoms, as in an electride, count as an atom's unless the density has a maximum there."], "values": {"mean_charges_e": {"Sr": 1.36, "Mg": 1.35, "Ag": -2.7}, "charges_of_unlike_sites_e": {"Mg1": 1.31, "Mg2": 1.38, "Mg3": 1.31, "Mg4": 1.4, "Ag1": -2.72, "Ag2": -2.59, "Ag3": -2.8}, "mean_basin_volumes_Å3": {"Sr": 21.6, "Mg": 9.0, "Ag": 46.1}}, "structure": {"cell": {"a": 11.096, "c": 4.443}, "sites": [["Sr", "1a", 0, 0, 0], ["Sr", "1d", "1/3", "2/3", 0.5], ["Mg", "3j", 0.1142, 0.3834, 0], ["Mg", "3j", 0.3868, 0.2007, 0], ["Mg", "3k", 0.0403, 0.7512, 0.5], ["Mg", "3k", 0.5494, 0.1249, 0.5], ["Ag", "1e", "2/3", "1/3", 0], ["Ag", "3j", 0.0583, 0.5998, 0], ["Ag", "3k", 0.2524, 0.0324, 0.5]], "relaxed_in": "r²SCAN", "starting_structure": "a calculated one from the Alexandria database"}, "ground_state": {"method": "r²SCAN", "program": "our DFT code", "energy_above_hull_meV_per_atom": 36, "magnetic_order": "none"}, "run_times": {"this_property": ["Our DFT code, r²SCAN single point with Bader charges (21 atoms, 275 k-points): 38 s on 16 vCPUs (Intel Xeon)."]}}